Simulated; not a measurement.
{"formula": "Rh2Al9", "space_group": "P2_1/c", "property": "pair of antisites", "of": {"defect": "Al and Rh on each other's sites", "charge": 0}, "method": {"name": "r²SCAN supercell, relaxed in a fixed cell", "program": "dft", "known_error": "It wasn't checked against measurement; in seven tests a larger cell changed it by up to 0.34 eV, and may change it by more where the two atoms aren't neighbours or leave their sites."}, "notes": ["Two nearby atoms of unlike elements, from among Al and Rh, were exchanged in a supercell of 88 atoms that repeats every 12.1 Å, and all atoms were relaxed in the fixed cell.", "An element's sites are numbered in the order in which the structure lists them."], "structure": {"cell": {"a": 6.322, "b": 6.422, "c": 8.677, "beta": 95.13}, "sites": [["Rh", "4e", 0.2638, 0.1229, 0.8313], ["Al", "2a", 0, 0, 0], ["Al", "4e", 0.0966, 0.7121, 0.2264], ["Al", "4e", 0.2133, 0.1064, 0.5396], ["Al", "4e", 0.3883, 0.6956, 0.4965], ["Al", "4e", 0.4018, 0.0226, 0.2698]], "relaxed_in": "r²SCAN", "starting_structure": "a measured one from the Crystallography Open Database"}, "values": {"energy_to_exchange_two_nearby_atoms_eV": 2.17}, "ground_state": {"method": "r²SCAN", "program": "dft", "energy_above_hull_meV_per_atom": 0, "magnetic_order": "none"}, "notes_on_the_results": {"notes": ["The cheapest pair is Al1–Rh (2.45 Å), whose exchange takes 2.17 eV.", "The mean distance to the atoms that were nearest to each site goes from 2.59 to 2.66 Å with Rh on Al1's site and from 2.53 to 2.65 Å with Al on Rh's site. The distances that shorten by 0.4 Å or more, to under 3.6 Å, are 1 Al–Al from 3.74 to 3.23 Å and 2 Al–Al from 3.97 to 3.36 Å.", "A learned potential (PET-OMat) gave DFT its first guesses, and found no other low minimum by pushing the atoms around this pair, leaving aside any in which it goes back. Also relaxed: Al3–Rh (2.53 Å), 0.01 eV higher; Al3–Rh (2.55 Å), 0.05 eV higher; Al4–Rh (2.58 Å), 0.06 eV higher; Al2–Rh (2.52 Å), 0.13 eV higher; Al5–Rh (2.51 Å), 0.50 eV higher; Al5–Rh (2.54 Å), 0.69 eV higher."]}, "run_times": {"this_property": ["The learned potential PET-OMat, relaxations of a supercell with an antisite pair (88 atoms, 7 defect positions): 41 s on 16 vCPUs (Intel Xeon).", "r²SCAN relaxation in a fixed cell, 8 runs (88 atoms, 16 k-points): from 4.2 min (5 steps) to 14 min (8 steps) on 16 vCPUs, summing to 72 min.", "r²SCAN single point, 20 runs: from 33 s (22 atoms, 480 k-points) to 21 min (88 atoms, 120 k-points) on 16 vCPUs, summing to 2.0 h.", "r²SCAN single point (22 atoms, 64 k-points): 25 s on 4 vCPUs (AMD EPYC).", "Together these used 52 vCPU-hours.", "Its runs, timed or not, include those on the perfect crystal."]}}